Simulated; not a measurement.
{"formula": "BaNiTeO6", "space_group": "P312", "property": "band gap", "method": {"name": "HSE06, without phonons or spin–orbit coupling, but for the values that name the coupling", "program": "dft", "known_error": "In our tests on eight compounds of Cr, Fe, Co or Ni without moments, HSE06's gap was always wider than the measured one, by 0.5 to 2.3 eV, about as much as it lay above plain r²SCAN's."}, "notes": ["If this gap lies between the filled and the empty d levels of Ni, HSE06 may overstate it, since in pyrite it sets such levels over 1 eV farther apart than GW does (Zhang and Jiang, 2021, Front. Chem. 9, 747972).", "HSE06's band edges were sought on its k-mesh, at points where the ground state's bands lie at or near their edges, and where its own levels pointed to a narrower gap. So a place that symmetry doesn't fix is usually taken from those bands, and is only rough.", "Coordinates of k are in the reciprocal axes of the conventional cell."], "values": {"band_gap_eV": 3.16, "gap_type": "direct", "valence_top_at": "near k = (0.66, −0.33, 0.04)", "conduction_bottom_at": "near k = (0.66, −0.33, 0.04)", "least_direct_gap_eV": 3.16, "band_gap_with_spin_orbit_eV": 3.12}, "structure": {"cell": {"a": 5.041, "c": 5.86}, "sites": [["Ba", "1a", 0, 0, 0], ["Ni", "1d", "1/3", "2/3", 0.5], ["Te", "1f", "2/3", "1/3", 0.5], ["O", "6l", 0.0077, 0.3851, 0.6831]], "relaxed_in": "r²SCAN+U (U = 2.4 eV on Ni)", "starting_structure": "a calculated one from the Alexandria database"}, "ground_state": {"method": "r²SCAN+U", "program": "dft", "energy_above_hull_meV_per_atom": 14, "band_gap_eV": 1.89, "band_gap_with_spin_orbit_eV": 1.86, "magnetic_order": "none"}, "notes_on_the_results": {"notes": ["The gap with spin–orbit coupling is HSE06's, less the 0.04 eV that the coupling takes from the gap in r²SCAN on this structure."]}, "run_times": {"this_property": ["HSE06 single point with band energies (9 atoms, 81 k-points, bands at 5 k-points): 25 s on 16 vCPUs (AMD EPYC).", "r²SCAN single point, 2 runs (9 atoms): 8 s (81 k-points) and 15 s (448 k-points) on 4 vCPUs (AMD EPYC).", "r²SCAN single point with band energies, 3 runs (9 atoms, 81 k-points): from 10 s (bands at 25 k-points) to 17 s (bands at 63 k-points) on 4 vCPUs (AMD EPYC), summing to 43 s.", "r²SCAN+SOC single point with band energies (9 atoms, 81 k-points, with a search for the band edges over many further k-points): 17 s on 16 vCPUs (AMD EPYC).", "Together these used 16 vCPU-minutes.", "Of these, the runs added for a hybrid functional (methods run: HSE06) used 6.7 vCPU-minutes.", "Of these, the runs added for a study of the band edges with spin–orbit coupling (methods run: r²SCAN, r²SCAN+SOC) used 8.9 vCPU-minutes.", "A calculation may also rest on runs that weren't added for it."]}}